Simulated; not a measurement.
{"series": "Al(CH3)F* → Al(CH3)* + F*, on the clean faces of conductors", "what_changes": "the face", "about": "These values are gathered from the members' own records, and the series may have further members that aren't given here. A pair of members is compared in the methods that have both. The methods disagree on it if two put it in opposite orders, each by more than any stated margin, and it's otherwise too close to tell if one is within that margin. Signs are counted likewise. A percentage is null where the mean size is within the margin. Agreement between methods doesn't show that they're right.", "quantities": [{"quantity": "the reaction's energy, in eV", "methods_and_checks": ["Plane-wave PAW DFT. rev-vdW-DF2 made the structures and vibrations, from starts that learned potentials proposed, and r²SCAN+rVV10, optB88-vdW and RPBE are single points on those structures. optB88-vdW is close kin to rev-vdW-DF2, so their agreement shows little, and RPBE has no dispersion, so it binds large fragments too weakly. A star marks what is adsorbed. Each fragment is alone in its cell on a clean face, where a film that grows is crowded and rough. Energies are electronic, with no zero-point energy unless they say so. Against 9 binding energies of H, O and small molecules on Ru, Rh and Ir, derived from measurements, the mean absolute error was 0.33 eV (29% of the mean size) in rev-vdW-DF2, 0.49 (43%) in r²SCAN+rVV10, 0.33 (29%) in optB88-vdW and 0.29 (25%) in RPBE. In rev-vdW-DF2, all of them were too strong. RPBE's error is mostly that of NH₃ and two alkanes, which it binds too weakly or not at all. In rev-vdW-DF2, 7 differences between them of over 0.2 eV (0.61 on average) were 25% off, and 100% had the right sign. So rev-vdW-DF2 missed our pass mark (0.2 eV and 25%, with differences under 50% off and 85% right in sign). Trends between faces are barely tested. No measured case had a halogen, a precursor or a large ligand, or was on Mo or a compound. In all 26 whole reactions that were checked against tabulated enthalpies (of metal halides, carbonyls and RuO₄), all four methods put the way from the gaseous precursor to the film too far uphill, by a mean 1.6 to 1.9 eV a molecule (47% to 57% of the mean size). Their spread doesn't show this error, and how it's shared among the steps is unknown."], "members": [{"member": "Al₃Ta(110)", "rev-vdW-DF2": 0.67, "r²SCAN+rVV10": 0.76, "optB88-vdW": 0.69, "RPBE": 0.62}, {"member": "Al₃Ti(110)", "rev-vdW-DF2": 0.44, "r²SCAN+rVV10": 0.47, "optB88-vdW": 0.46, "RPBE": 0.41}, {"member": "CoAl(110)", "rev-vdW-DF2": 0.53, "r²SCAN+rVV10": 0.39, "optB88-vdW": 0.55, "RPBE": 0.57}, {"member": "D0₂₃-ZrAl₃(110)", "rev-vdW-DF2": 0.18, "r²SCAN+rVV10": 0.12, "optB88-vdW": 0.22, "RPBE": 0.15}, {"member": "IrAl(110)", "rev-vdW-DF2": 0.84, "r²SCAN+rVV10": 0.92, "optB88-vdW": 0.82, "RPBE": 0.71}, {"member": "Mo(110)", "rev-vdW-DF2": 0.15, "r²SCAN+rVV10": 0.09, "optB88-vdW": 0.17, "RPBE": 0.21}, {"member": "Mo(111)", "rev-vdW-DF2": 0.38, "r²SCAN+rVV10": 0.47, "optB88-vdW": 0.39, "RPBE": 0.23}, {"member": "Mo(321)", "rev-vdW-DF2": -0.31, "r²SCAN+rVV10": -0.42, "optB88-vdW": -0.29, "RPBE": -0.26}, {"member": "NiAl(100)", "rev-vdW-DF2": -0.38, "r²SCAN+rVV10": -0.36, "optB88-vdW": -0.4, "RPBE": -0.53}, {"member": "NiAl(110)", "rev-vdW-DF2": 0.78, "r²SCAN+rVV10": 0.87, "optB88-vdW": 0.77, "RPBE": 0.68}, {"member": "Ni₂Al₃(10-11)", "rev-vdW-DF2": -0.29, "r²SCAN+rVV10": -0.26, "optB88-vdW": -0.3, "RPBE": -0.35}, {"member": "Pt(111)", "note": "Al(CH3)F* is 0.49 eV higher in rev-vdW-DF2 in the lowest pose found with no bond past the usual limit.", "rev-vdW-DF2": 1.89, "r²SCAN+rVV10": 1.98, "optB88-vdW": 1.89, "RPBE": 1.71}, {"member": "Rh(100)", "rev-vdW-DF2": 0.79, "r²SCAN+rVV10": 0.83, "optB88-vdW": 0.71, "RPBE": 0.55}, {"member": "Rh(111)", "rev-vdW-DF2": 1.36, "r²SCAN+rVV10": 1.36, "optB88-vdW": 1.34, "RPBE": 1.27}, {"member": "Rh(211)", "r²SCAN+rVV10": 0.33, "optB88-vdW": 0.39, "RPBE": 0.23}, {"member": "RhAl(110)", "rev-vdW-DF2": 0.69, "r²SCAN+rVV10": 0.7, "optB88-vdW": 0.69, "RPBE": 0.59}, {"member": "Ru(0001)", "rev-vdW-DF2": 0.92, "r²SCAN+rVV10": 0.95, "optB88-vdW": 0.89, "RPBE": 0.8}, {"member": "RuAl(100)", "rev-vdW-DF2": 0.66, "r²SCAN+rVV10": 0.94, "optB88-vdW": 0.69, "RPBE": 0.59}, {"member": "RuAl(110)", "rev-vdW-DF2": 0.49, "r²SCAN+rVV10": 0.6, "optB88-vdW": 0.44, "RPBE": 0.49}, {"member": "W(110)", "rev-vdW-DF2": 0.21, "r²SCAN+rVV10": 0.19, "optB88-vdW": 0.25, "RPBE": 0.24}, {"member": "γ-TiAl(110)", "rev-vdW-DF2": 0.3, "r²SCAN+rVV10": 0.35, "optB88-vdW": 0.31, "RPBE": 0.33}]}, {"quantity": "the barrier, as the rise from the reactants to the highest of them, the top and the products, in eV", "methods_and_checks": ["Plane-wave PAW DFT. rev-vdW-DF2 made the structures and vibrations, from starts that learned potentials proposed, and r²SCAN+rVV10, optB88-vdW and RPBE are single points on those structures. optB88-vdW is close kin to rev-vdW-DF2, so their agreement shows little, and RPBE has no dispersion, so it binds large fragments too weakly. A star marks what is adsorbed. Each fragment is alone in its cell on a clean face, where a film that grows is crowded and rough. Energies are electronic, with no zero-point energy unless they say so. Against 15 barriers of small molecules on Ru, Rh, Ir and NiAl, derived from measurements (three are those of functionals that match molecular beams, one of them RPBE), the mean absolute error was 0.41 eV (46% of the mean size) in rev-vdW-DF2, 0.50 (55%) in r²SCAN+rVV10, 0.35 (39%) in optB88-vdW and 0.16 (18%) in RPBE. On average rev-vdW-DF2 put the 7 from the gas 0.56 eV (77%) too low, the 5 splittings on the surface 0.29 eV (31%) too low and the 3 recombinations 0.28 eV (22%) too high. In rev-vdW-DF2, 29 differences between them of over 0.2 eV (0.87 on average) were 58% off, and 86% had the right sign. So rev-vdW-DF2 missed our pass mark (0.2 eV and 25%, with differences under 50% off and 85% right in sign). RPBE met it. Trends between faces are barely tested. No measured case had a halogen, a precursor or a large ligand, or was on Mo or a silicide. In all 26 whole reactions that were checked against tabulated enthalpies (of metal halides, carbonyls and RuO₄), all four methods put the way from the gaseous precursor to the film too far uphill, by a mean 1.6 to 1.9 eV a molecule (47% to 57% of the mean size). Their spread doesn't show this error, and how it's shared among the steps is unknown."], "members": [{"member": "Al₃Ta(110)", "rev-vdW-DF2": 0.67, "r²SCAN+rVV10": 0.76, "optB88-vdW": 0.69, "RPBE": 0.62}, {"member": "Al₃Ti(110)", "rev-vdW-DF2": 0.51, "r²SCAN+rVV10": 0.6, "optB88-vdW": 0.52, "RPBE": 0.5}, {"member": "CoAl(110)", "rev-vdW-DF2": 0.6, "r²SCAN+rVV10": 0.51, "optB88-vdW": 0.61, "RPBE": 0.62}, {"member": "D0₂₃-ZrAl₃(110)", "rev-vdW-DF2": 0.44, "r²SCAN+rVV10": 0.5, "optB88-vdW": 0.46, "RPBE": 0.38}, {"member": "IrAl(110)", "rev-vdW-DF2": 0.89, "r²SCAN+rVV10": 1.02, "optB88-vdW": 0.86, "RPBE": 0.81}, {"member": "Mo(110)", "rev-vdW-DF2": 0.43, "r²SCAN+rVV10": 0.45, "optB88-vdW": 0.44, "RPBE": 0.49}, {"member": "Mo(111)", "rev-vdW-DF2": 0.58, "r²SCAN+rVV10": 0.65, "optB88-vdW": 0.59, "RPBE": 0.49}, {"member": "Mo(321)", "rev-vdW-DF2": 0.09, "r²SCAN+rVV10": 0.1, "optB88-vdW": 0.06, "RPBE": 0.09}, {"member": "NiAl(100)", "rev-vdW-DF2": 0.38, "r²SCAN+rVV10": 0.51, "optB88-vdW": 0.35, "RPBE": 0.33}, {"member": "NiAl(110)", "rev-vdW-DF2": 0.78, "r²SCAN+rVV10": 0.87, "optB88-vdW": 0.77, "RPBE": 0.68}, {"member": "Ni₂Al₃(10-11)", "r²SCAN+rVV10": 0.52, "optB88-vdW": 0.34, "RPBE": 0.32}, {"member": "Pt(111)", "note": "Al(CH3)F* is 0.49 eV higher in rev-vdW-DF2 in the lowest pose found with no bond past the usual limit.", "rev-vdW-DF2": 2.01, "r²SCAN+rVV10": 2.13, "optB88-vdW": 2.0, "RPBE": 1.83}, {"member": "Rh(100)", "rev-vdW-DF2": 1.05, "r²SCAN+rVV10": 1.17, "optB88-vdW": 0.95, "RPBE": 0.79}, {"member": "Rh(111)", "rev-vdW-DF2": 1.46, "r²SCAN+rVV10": 1.53, "optB88-vdW": 1.43, "RPBE": 1.3}, {"member": "Rh(211)", "rev-vdW-DF2": 0.72, "r²SCAN+rVV10": 0.76, "optB88-vdW": 0.73, "RPBE": 0.57}, {"member": "RhAl(110)", "rev-vdW-DF2": 0.77, "r²SCAN+rVV10": 0.88, "optB88-vdW": 0.75, "RPBE": 0.7}, {"member": "Ru(0001)", "rev-vdW-DF2": 1.05, "r²SCAN+rVV10": 1.11, "optB88-vdW": 1.01, "RPBE": 0.92}, {"member": "RuAl(100)", "rev-vdW-DF2": 0.85, "r²SCAN+rVV10": 1.14, "optB88-vdW": 0.84, "RPBE": 0.91}, {"member": "RuAl(110)", "rev-vdW-DF2": 0.49, "r²SCAN+rVV10": 0.6, "optB88-vdW": 0.44, "RPBE": 0.49}, {"member": "W(110)", "rev-vdW-DF2": 0.44, "r²SCAN+rVV10": 0.48, "optB88-vdW": 0.46, "RPBE": 0.42}, {"member": "γ-TiAl(110)", "rev-vdW-DF2": 0.43, "r²SCAN+rVV10": 0.52, "optB88-vdW": 0.42, "RPBE": 0.34}]}]}